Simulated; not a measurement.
{"formula": "CrSiTe3", "space_group": "R-3", "property": "dielectric response", "method": {"name": "r²SCAN+rVV10 finite displacements for the vibrations and the Born charges, by forces and Berry phases, and PBEsol+U (U = 2.8 eV on Cr) perturbation theory for the electronic permittivity, at 0 K, in its magnetic order", "program": "dft", "known_error": "In our tests on magnetic insulators, nearly all with a U, PBEsol's electronic permittivity on its own structures was typically 17% above the measured one (17 crystals, whose mean errors ran from 5 to 40%), and in CrN, where it stood in as it does here, both permittivities were about 35% above those of one measured film, but no tested crystal was made of layers or chains."}, "notes": ["The indices and the reflectance, at normal incidence, hold well below the gap and above the vibrations, and the polarisability is by Clausius and Mossotti's relation. A single permittivity is a mean over directions, and the single index and the reflectance follow from the mean electronic permittivity. The principal indices are listed lowest first, and the birefringence is their spread.", "Tensors have x along a and y in the plane of a and b, and a Born tensor is that of the atom at its site's listed position, with a row for each direction of the field.", "The listed frequencies are harmonic, at Γ and transverse, with each degenerate set given once. Stability away from Γ wasn't calculated.", "The values leave out spin–orbit coupling.", "The remaining notes are on the crystal's structure and ground state.", "Without a U, the gap in r²SCAN+rVV10 of a compound with moments on an open d shell can be several times too narrow.", "With spin–orbit coupling a gap in r²SCAN+rVV10 is usually too narrow, so it needn't be nearer the real one than the gap without.", "r²SCAN+rVV10 can choose the wrong magnetic order, or give one to a crystal that really has none."], "caution": "Some of these results are doubtful; see the notes after them.", "structure": {"cell": {"a": 6.81, "c": 20.846}, "sites": [["Cr", "6c", 0, 0, 0.166], ["Si", "6c", 0, 0, 0.4455], ["Te", "18f", 0.0023, 0.3612, 0.4174]], "relaxed_in": "r²SCAN+rVV10", "starting_structure": "a calculated one from the Materials Project"}, "values": {"static_permittivity": 16.2, "electronic_permittivity": 15.2, "ionic_permittivity": 0.97, "refractive_index": 3.9, "principal_refractive_indices": [3.249, 4.188, 4.188], "birefringence": 0.938, "reflectance_below_the_gap": 0.35, "electronic_polarisability_Å3_per_formula_unit": 27.5, "static_permittivity_tensor": [[19.0, 0, 0], [0, 19.0, 0], [0, 0, 10.6]], "electronic_permittivity_tensor": [[17.5, 0, 0], [0, 17.5, 0], [0, 0, 10.6]], "born_charges_e": [{"site": "Cr", "mean": 1.13, "tensor": [[1.5, 0.01, 0], [-0.01, 1.5, 0], [0, 0, 0.4]]}, {"site": "Si", "mean": 1.41, "tensor": [[2.06, 0.03, 0], [-0.03, 2.06, 0], [0, 0, 0.12]]}, {"site": "Te", "mean": -0.85, "tensor": [[-1.24, -0.04, 0.36], [-0.01, -1.13, -0.45], [0.15, -0.12, -0.17]]}], "infrared_active_frequencies_cm-1": [91, 96, 111, 111, 201, 213, 249, 364], "permittivity_that_each_adds": [0.33, 0.01, 0.0, 0.01, 0.0, 0.33, 0.01, 0.28], "other_optical_frequencies_cm-1": [81, 88, 92, 116, 119, 148, 213, 219, 358, 515], "highest_polar_longitudinal_frequency_cm-1": 368}, "measured": ["Measured: highest zone-centre phonon 518 cm⁻¹ (at a low temperature, by Raman spectroscopy, on a single crystal).", "Measured: highest zone-centre phonon 518.4 cm⁻¹ (single crystal, high-resolution Raman)."], "ground_state": {"method": "r²SCAN+rVV10", "program": "dft", "energy_above_hull_meV_per_atom": 0, "magnetic_order": "ferromagnetic"}, "notes_on_the_results": {"notes": ["Perturbation theory here doesn't take r²SCAN with spin, so the electronic permittivity is PBEsol+U's, on the same structure. HSE06 gave no electronic permittivity. The response to a field didn't converge with the k-points of our usual mesh, and no finer one was run. So PBEsol stood in for HSE06, with a U of 2.8 eV on Cr. In our tests PBEsol+U's value was 8 to 34% above HSE06's in seven magnets, and 81% in one with a narrow gap, so it doesn't compare well with another crystal's in HSE06.", "Of the 0.97 that the ions add to the mean permittivity, 0.33 comes from the vibration at 91 cm⁻¹ (kinetic energy 96% Te), 0.33 from that at 213 cm⁻¹ (86% Cr and 14% Te) and 0.28 from that at 364 cm⁻¹ (87% Si and 13% Te). The polar vibrations' mean frequency, weighted by what each adds and taken over inverse squares, is 137 cm⁻¹.", "The lowest optical vibration's kinetic energy is 87% Te and 13% Cr, and the highest one's 99% Si.", "With so narrow a gap the electronic permittivity can be far off.", "The structure's symmetry forbids piezoelectricity.", "For comparison, the crystal was relaxed again and calculated wholly in PBEsol, with a U of 2.8 eV on Cr, without dispersion forces. Its volume there is 1.4% smaller. That gives a mean electronic permittivity of 15.99 and a static one of 16.8, with the lowest vibration at 69 cm⁻¹. That relaxation, and any run in PBEsol with phonons or Berry phases, count in this record's times, but not in its values."]}, "run_times": {"this_property": ["r²SCAN+rVV10 finite-difference Γ-point phonons with their ground state (10 atoms, 98 k-points, spin-polarised): 5.4 min on 16 vCPUs (AMD EPYC).", "r²SCAN+rVV10 single point with Berry-phase polarisation, 11 runs (10 atoms, 6×6×6 k-mesh, spin-polarised): 55 s to 2.8 min each on 16 vCPUs, summing to 25 min.", "HSE06 single point (10 atoms, 50 k-points, spin-polarised): 34 s on 16 vCPUs (AMD EPYC).", "HSE06 DFPT permittivity and Born charges with their ground state (10 atoms, 50 k-points, spin-polarised): 33 min on 32 vCPUs (AMD EPYC).", "PBEsol+U single point, 20 runs (10 atoms, spin-polarised): from 6 s (25 k-points, light settings) to 29 s (50 k-points) on 4 vCPUs (AMD EPYC), summing to 4.8 min.", "PBEsol+U search for the lowest filling of the orbitals, 3 runs (10 atoms, 16 k-points, spin-polarised, light settings): 4 to 67 s each on 4 vCPUs (AMD EPYC), summing to 76 s.", "PBEsol+U single point with band energies, 5 runs (10 atoms, 196 k-points, spin-polarised): from 11 s (bands at 32 k-points) to 15 s (bands at 61 k-points) on 16 vCPUs (AMD EPYC), summing to 66 s.", "PBEsol+U single point with band energies (10 atoms, 196 k-points, bands at 15 k-points, spin-polarised): 24 s on 4 vCPUs (AMD EPYC).", "PBEsol+U DFPT permittivity and Born charges with their ground state, 2 runs (10 atoms, spin-polarised): 24 min (196 k-points, 840-point k-mesh for the field's response in a reduced basis) and 95 min (648 k-points) on 32 vCPUs (Intel Xeon).", "PBEsol+U relaxation, 2 runs (10 atoms, spin-polarised): 16 s (81 k-points, 7 steps) and 17 s (196 k-points, 5 steps) on 16 vCPUs (AMD EPYC).", "PBEsol+U DFPT Γ-point phonons, permittivity and Born charges with their ground state (10 atoms, 196 k-points, spin-polarised): 21 min on 32 vCPUs (AMD EPYC).", "Together these used 102 vCPU-hours."]}}